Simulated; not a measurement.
{"material": "amorphous In₅₇Al₃₀Zr₁₃ oxide", "nominal_atomic_percent": {"Al": 11.7, "In": 22.22, "O": 61.01, "Zr": 5.07}, "how_its_cells_were_made": "The learned potential PET-MAD-S 1.6 cooled 6 melts of about 100 atoms (starting temperature 3400 to 3600 K) at 75 to 80 K/ps, with its pressure corrected to DFT's, to 45% of their starting temperature, and then to 300 K in a few ps. VASP, in r²SCAN+rVV10 without spin, then relaxed each glass's atoms and volume at 0 K. Springs kept the hot anions from pairing. So fast a quench leaves more disorder than a real glass has, and the composition may really crystallise or unmix.", "cell": "Number 2 of 6. One cell's values scatter about the glass's.", "atoms_in_the_cell": {"Al": 12, "In": 22, "O": 61, "Zr": 5}, "structure": {"method": "A learned potential's quench, last relaxed in r²SCAN+rVV10 by our DFT code.", "cubic_cell_side_angstrom": 10.78, "positions_angstrom": {"Al": [[5.59, 4.3, 2.58], [9.6, 2.97, 0.37], [9.74, 1.09, 3.67], [4.68, 2.61, 0.45], [9.05, 8.68, 9.48], [5.03, 10.51, 5.93], [5.65, 0.05, 9.06], [0.94, 1.97, 9.12], [4.95, 5.23, 7.8], [2.27, 4.67, 9.84], [8.68, 3.73, 3.01], [1.04, 6.23, 4.7]], "In": [[4.81, 6.67, 4.83], [2.91, 3.86, 5.02], [4.41, 1.21, 3.19], [3.1, 0.2, 0.21], [6.98, 5.46, 0.23], [10.43, 8.93, 5.32], [8.95, 0.8, 8.1], [1.44, 7.68, 10.57], [9.61, 5.67, 9.22], [10.2, 3.56, 6.25], [7.42, 3.66, 8.13], [8.42, 6.28, 4.79], [10.49, 0.0, 0.72], [2.8, 9.09, 3.75], [2.69, 6.1, 2.12], [5.12, 8.61, 1.6], [7.16, 0.52, 0.79], [2.05, 6.36, 7.46], [6.86, 2.41, 5.05], [3.84, 2.22, 7.94], [1.6, 0.82, 5.26], [9.55, 7.41, 1.91]], "O": [[10.32, 6.85, 4.0], [3.54, 5.59, 8.97], [4.77, 1.67, 9.77], [8.93, 1.43, 0.8], [0.45, 10.39, 6.71], [6.24, 5.01, 9.1], [7.22, 0.74, 9.49], [4.75, 9.87, 10.43], [9.01, 4.92, 7.37], [6.71, 9.89, 2.17], [6.62, 6.31, 5.79], [2.56, 7.06, 4.06], [7.84, 7.58, 3.13], [1.09, 4.9, 5.98], [8.25, 2.07, 3.44], [0.49, 2.53, 10.77], [4.58, 5.63, 3.04], [5.18, 4.22, 0.85], [5.38, 3.56, 7.19], [1.64, 4.68, 3.45], [10.05, 3.75, 1.93], [0.81, 7.2, 1.64], [2.28, 0.68, 8.91], [8.6, 3.8, 9.98], [5.99, 9.12, 8.59], [3.74, 5.47, 6.24], [5.25, 7.01, 7.74], [8.99, 10.32, 4.1], [5.02, 8.41, 3.7], [5.98, 7.31, 0.19], [7.97, 2.16, 6.77], [2.65, 8.26, 8.7], [0.95, 5.78, 9.3], [5.24, 3.22, 3.98], [8.57, 9.58, 8.03], [2.23, 3.23, 8.92], [6.16, 9.19, 5.87], [2.65, 2.28, 6.29], [5.68, 1.73, 1.59], [8.81, 4.27, 4.68], [10.58, 0.33, 9.39], [2.17, 4.57, 0.79], [8.97, 6.12, 0.42], [10.74, 8.27, 9.14], [2.56, 2.15, 3.63], [3.07, 2.11, 1.06], [5.89, 0.58, 4.61], [7.31, 4.61, 2.35], [3.66, 10.24, 2.21], [10.45, 2.36, 7.94], [3.41, 7.5, 0.63], [8.21, 7.23, 8.88], [1.01, 7.49, 6.12], [3.41, 10.37, 5.3], [5.03, 0.53, 7.45], [8.54, 8.19, 5.72], [0.95, 9.92, 4.03], [10.63, 1.96, 4.93], [9.14, 9.15, 0.45], [1.45, 9.79, 0.12], [0.23, 1.17, 2.39]], "Zr": [[1.17, 9.79, 8.44], [7.11, 7.98, 7.29], [7.22, 9.29, 4.06], [4.65, 7.83, 9.49], [1.36, 3.0, 2.04]]}}, "density": {"method": "The volume that VASP's r²SCAN+rVV10 gave after the learned potential's quench.", "known_error": "It was 4% from the measured density (root mean square) in 45 oxide glasses and dense films.", "g_per_cm3": 5.68}, "thermal_conductivity": {"method": "Calculated by the harmonic theory of Allen and Feldman, in r²SCAN+rVV10 without spin, by our plane-wave PAW DFT code. That relaxed the cell's atoms again at its volume, to 0.003 eV/Å, and found its force constants by perturbation theory, at 500 eV and Γ. They were interpolated to 4×4×4 wavevectors, with the long-ranged forces of the Born charges. A mode's diffusivity sums its couplings to the others by the heat flux, and we gave that sum's delta function a Gaussian's standard deviation of 1.1 meV, which is four spacings of the lower half of the modes. The modes have Bose–Einstein statistics, and the structure is frozen at every temperature. Anharmonicity, the long free paths of sound waves, any electrons' heat and a film's interfaces are left out.", "known_error": "It usually reads low, and it failed its check on films. For about 55 bulk oxide glasses at room temperature, it gave a median 0.8 of the measured value, and 0.65 to 1.1 for eight in ten. About a quarter of those were measured as diffusivities, which we multiplied by our own heat capacities. For 19 oxide and nitride films the median was 0.8 too, but that range was 0.5 to 1.6, and it predicted the changes between one laboratory's films no better than assuming none. In–Zn and In–Ga–Zn oxides read 0.45 to 0.75, and no oxide of Hf or Zr could be checked. Other temperatures are nearly unchecked, and the cold values can be much lower still, as Si₃N₄'s was at 100 K.", "cautions": ["Some of these results are doubtful; see the notes after them."], "at_300_k_w_per_m_k": 0.797, "along_x_y_and_z_at_300_k_w_per_m_k": [0.794, 0.773, 0.824], "by_temperature_w_per_m_k": {"100 K": 0.421, "150 K": 0.567, "200 K": 0.671, "250 K": 0.745, "300 K": 0.797, "400 K": 0.863, "500 K": 0.899, "600 K": 0.921}, "notes_on_the_results": {"cautions": ["In this cell, some interpolated modes away from Γ are imaginary, and are left out."]}}, "dielectric_response": {"method": "Perturbation theory in r²SCAN+rVV10 by our DFT code, on a shifted 2×2×2 mesh, with the ions' part from the harmonic modes at Γ. One soft mode can dominate that part in a cell.", "known_error": "These weren't themselves checked against measurements. In 356 oxide cells both constants were a median 2% above those of a method in VASP, whose static constant erred by about 25% against measured oxides. That one was 1.6 to 1.8 times too high for five of nine films with much La or Zr, and only 0.4 to 0.6 of the four highest measured constants, those of Nb₂O₅, SrTa₂O₆, LaLuO₃ and a bismuth borate.", "electronic_dielectric_constant": 3.97, "static_dielectric_constant": 17.6, "mean_born_charges_e": {"Al": 2.79, "In": 3.25, "O": -2.12, "Zr": 4.89}}, "run_times": ["r²SCAN+rVV10 relaxation, perturbation theory with a field and Allen–Feldman sums in our DFT code (100 atoms): 552 s on 16 vCPUs (AMD EPYC)."]}